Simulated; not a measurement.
{"formula": "TiGeO4", "space_group": "I-4m2", "property": "band gap under pressure", "method": {"name": "r²SCAN, from cells of slightly less and more volume with the shape and atoms relaxed, at 0 K", "program": "dft", "known_error": "In our tests of r²SCAN on nine mostly stiff crystals without moments, the gap's dE/d ln V was on average 1.0 eV from the measured one and its dE/dP 7 meV per GPa, though a soft crystal's error per GPa can be many times that."}, "notes": ["The remaining notes are on the crystal's structure and ground state.", "The gap in r²SCAN is typically 20 to 30% too narrow, by our tests."], "caution": "Some of these results are doubtful; see the notes after them.", "values": {"gap_slope_with_pressure_meV_per_GPa": 3.0, "gap_slope_with_log_volume_eV": -0.61, "least_direct_gap_slope_with_log_volume_eV": -2.97, "hydrostatic_bulk_modulus_GPa": 203}, "structure": {"cell": {"a": 3.702, "c": 9.611}, "sites": [["Ti", "2a", 0, 0, 0], ["Ge", "2c", 0, 0.5, 0.25], ["O", "4e", 0, 0, 0.2089], ["O", "4f", 0, 0.5, 0.0539]], "relaxed_in": "r²SCAN", "starting_structure": "a calculated one from the Alexandria database"}, "ground_state": {"method": "r²SCAN", "program": "dft", "energy_above_hull_meV_per_atom": 57, "band_gap_eV": 2.83, "magnetic_order": "none"}, "notes_on_the_results": {"notes": ["With 2% less and more volume (steps of 0.02 in ln V), and the shape and atoms relaxed, the pressure changes by +4.21 and −3.90 GPa, which is a bulk modulus of 203 GPa. Each 1% of volume changes a by 0.27% and c by 0.45%.", "The r²SCAN gap changes by +11 meV when squeezed and by −13 meV when stretched, so dE/d ln V is −0.61 eV and dE/dP is 3.0 meV per GPa.", "The least direct gap changes by +59 meV when squeezed and by −59 meV when stretched, so its dE/d ln V is −2.97 eV and its dE/dP is 14.6 meV per GPa.", "A slope of under 1 eV in the volume is within the method's error, so even its sign is unsure."]}, "run_times": {"this_property": ["r²SCAN relaxation in a fixed cell, 7 runs (6 atoms, 576 k-points): from 8 s (1 step) to 15 s (4 steps) on 4 vCPUs (AMD EPYC), summing to 78 s.", "r²SCAN single point with band energies, 3 runs (6 atoms, 147 k-points, bands at 34 k-points): 5 to 6 s each on 4 vCPUs (AMD EPYC), summing to 17 s.", "Together these used 6.3 vCPU-minutes."]}}